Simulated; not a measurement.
{"formula": "AgPtSbO6", "space_group": "P-31c", "property": "electric field gradients and quadrupole couplings", "method": {"name": "r²SCAN", "program": "dft", "known_error": "In our tests on 74 crystals, none a known magnet or with a U, 83 quadrupole couplings lay typically 10% from the measured ones, but small ones can be far off, and in four salts with nearly degenerate d orbitals Fe's Mössbauer splittings were mostly 1.6 to 3 times too large."}, "notes": ["The gradients are for atoms at rest. Vzz is the tensor's principal value of largest size. A coupling is the size of eQVzz/h, for the isotope's tabulated quadrupole moment Q (Stone, IAEA, INDC(NDS)-0833, 2021).", "Spin–orbit coupling is left out, which can move the gradients at and beside Pt and Sb. In our tests it moved some heavy elements' by next to nothing, and Bi's in Bi₂Se₃ by over half.", "The gradients are those of the magnetic state, whose order, uneven filling of the orbitals or slight distortion can give a site a gradient or an asymmetry that the structure's symmetry forbids. Where it makes a site's atoms differ, the largest is given. An NQR line leaves out the hyperfine field of that order, which would split it.", "The remaining notes are on the crystal's structure and ground state.", "Without a U, r²SCAN can turn an insulating oxide or halide with moments into a metal.", "r²SCAN can give a metal moments that are too large, or that the real one lacks, and can choose the wrong order."], "caution": "Some of these results are doubtful; see the notes after them.", "structure": {"cell": {"a": 5.234, "c": 9.184}, "sites": [["Ag", "2b", 0, 0, 0], ["Pt", "2c", "1/3", "2/3", 0.25], ["Sb", "2d", "2/3", "1/3", 0.25], ["O", "12i", 0.003, 0.365, 0.1325]], "relaxed_in": "r²SCAN", "starting_structure": "a calculated one from the Alexandria database"}, "values": {"sites": {"Ag": {"Vzz_1e21_V_per_m2": 1.13, "asymmetry": 0.0}, "Pt": {"Vzz_1e21_V_per_m2": null}, "Sb": {"Vzz_1e21_V_per_m2": 7.27, "asymmetry": 0.0, "Vzz_axis": "along c", "isotope": "121Sb", "quadrupole_coupling_size_MHz": 95.5, "highest_NQR_line_MHz": 28.6}, "O": {"Vzz_1e21_V_per_m2": -12.8, "asymmetry": 0.39, "isotope": "17O", "quadrupole_coupling_size_MHz": 7.93, "highest_NQR_line_MHz": 2.31}}}, "ground_state": {"method": "r²SCAN", "program": "dft", "energy_above_hull_meV_per_atom": 93, "magnetic_order": "antiferromagnetic"}, "notes_on_the_results": {"notes": ["In 10²¹ V/m², Vzz comes out as −11.6 (asymmetry 0.00) at Pt. That isn't given as a value, since it's what is left of large parts that cancel, on which our codes have disagreed.", "By Löwdin's projections, Sb's p orbital along the axis of Vzz holds 0.55 electrons, and the two across it 0.59 each on average. These counts move charge from anions to cations, so they compare only between sites with like neighbours, and to about 0.03 electron. In our tests an imbalance of under 0.2 electron followed the gradient poorly.", "At Ag and O, a coarser mesh of k-points may change the gradient by up to a quarter, or by 0.04 × 10²¹ V/m² where it is small."]}, "run_times": {"this_property": ["r²SCAN single point with electric field gradients, 2 runs (18 atoms, spin-polarised): 53 s (600 k-points) and 88 s (1,008 k-points) on 16 vCPUs (AMD EPYC).", "r²SCAN single point (18 atoms, 600 k-points, spin-polarised): 59 s on 16 vCPUs (AMD EPYC).", "Together these used 53 vCPU-minutes."]}}